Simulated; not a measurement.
{"fragment": "EtCpH", "formula": "C7H10", "abbreviations": {"EtCpH": "1-ethylcyclopentadiene, C7H10"}, "face": "NiSi(111)", "about": "Part of a network of reactions for the thermal atomic layer deposition of NiSi on itself. The slab was cut from the crystal at rev-vdW-DF2's lattice (a = 5.156, b = 3.364, c = 5.600 Å), and is 8.2 Å thick, with its lowest 57% of atoms held and Ni and Si outermost. In rev-vdW-DF2 it had the lowest surface energy, by only 1 to 3%, of 39 endings of 9 low-index faces that aren't polar, each in its smallest cell, at chemical potentials midway between those of the film's equilibria with its two neighbouring solids. In rev-vdW-DF2's tests of this slab with Cl, CO and an adatom, a finer k-mesh than the energies' moved an energy of adsorption by up to 0.01 eV (0.8%), a wider cell (where the site was the same) by 0.009 eV (0.7%), and more held layers by 0.03 eV (2.3%), where the percentages are of those energies' mean size.", "method": "Plane-wave PAW DFT. rev-vdW-DF2 made the structures and vibrations, from starts that learned potentials proposed, and r²SCAN+rVV10, optB88-vdW and RPBE are single points on those structures. optB88-vdW is close kin to rev-vdW-DF2, so their agreement shows little, and RPBE has no dispersion, so it binds large fragments too weakly. A star marks what is adsorbed. Each fragment is alone in its cell on a clean face, where a film that grows is crowded and rough. Energies are electronic, with no zero-point energy unless they say so. The slab is Ni42Si48, with its lowest 51 atoms held, in a cell of 1.16 nm² by 27.5 Å, with a dipole correction. Its k-mesh is 2×2 shifted for structures and 3×3 shifted for energies, which are extrapolated from a Gaussian smearing of 0.2 eV. Each energy had a search for lower electronic states. rev-vdW-DF2's also tested for a magnet, and the other methods have spin only where it found one. Free molecules and solids were relaxed in rev-vdW-DF2 too, in cells and meshes of their own, and each method has one cutoff for them and the slab. Atoms count as bonded within 1.22 times the sum of their covalent radii plus 0.1 Å, and hollows of different stacking aren't told apart. Wavenumbers are with the slab held still, so by the reduced mass the stretch of a bond to one of its atoms is too low, by up to about half where that atom is much the lighter.", "search": "The learned potential PET-MAD relaxed 112 starts, which were made by docking it at random sites. It then tried 96 changes to the lowest. Another learned potential relaxed 144 more starts. DFT relaxed 5 of the proposed structures.", "known_errors": ["Against 9 binding energies of H, O and small molecules on Ru, Rh and Ir, derived from measurements, the mean absolute error was 0.33 eV (29% of the mean size) in rev-vdW-DF2, 0.49 (43%) in r²SCAN+rVV10, 0.33 (29%) in optB88-vdW and 0.29 (25%) in RPBE. In rev-vdW-DF2, all of them were too strong. RPBE's error is mostly that of NH₃ and two alkanes, which it binds too weakly or not at all. In rev-vdW-DF2, 7 differences between them of over 0.2 eV (0.61 on average) were 25% off, and 100% had the right sign. So rev-vdW-DF2 missed our pass mark (0.2 eV and 25%, with differences under 50% off and 85% right in sign). Trends between faces are barely tested. No measured case had a halogen, a precursor or a large ligand, or was on Mo or a compound.", "A random 75 early fragments were searched again, about three times as hard and from another seed. In rev-vdW-DF2 that found a state over 0.1 eV lower (3% of a mean formation energy) in 6 of them, by at most 0.8 eV. The larger ones among them had had about 50 to 65 starts on PET-MAD, where later ones have 112."], "adsorption_energy_eV": {"reaction": "EtCpH(g) → EtCpH*", "rev-vdW-DF2": -2.06, "r²SCAN+rVV10": -2.35, "optB88-vdW": -2.02, "RPBE": -0.58, "range": "1.77 eV, 101% of their mean size (0.33 eV without RPBE)", "signs": "agree"}, "formation_energy_eV": {"reaction": "7 CH4(g) → EtCpH* + 9 H2(g)", "rev-vdW-DF2": 5.04, "r²SCAN+rVV10": 5.67, "optB88-vdW": 5.06, "RPBE": 7.37, "range": "2.33 eV, 40% of their mean size (0.63 eV without RPBE)", "signs": "agree"}, "desorption": {"about": "Whole, by detailed balance with an ideal gas, assuming that every collision sticks with no barrier, on 15 sites a nm². It may react sooner. The adsorbate's atoms vibrate harmonically on a rigid slab, with imaginary modes and those under 50 cm⁻¹ raised to that, which understates the entropy of what is loosely bound.", "°C": [200, 300, 400], "rev-vdW-DF2_zero_point_change_on_adsorbing_eV": 0.05, "free_energy_of_adsorption_at_10_Pa_eV": {"rev-vdW-DF2": [-0.54, -0.23, 0.08], "r²SCAN+rVV10": [-0.83, -0.52, -0.21], "optB88-vdW": [-0.5, -0.19, 0.12]}, "log10_rate_constant_per_s": {"rev-vdW-DF2": [-1.8, 1.9, 4.4], "r²SCAN+rVV10": [-4.9, -0.7, 2.3], "optB88-vdW": [-1.4, 2.2, 4.7], "range": [3.5, 2.9, 2.4]}, "unbound_at_this_structure_or_too_weakly_bound_for_a_rate_in": ["RPBE"]}, "in_rev-vdW-DF2": {"bonded": "C to 1 Si (×2); C to 1 Ni (×2)", "bonds_to_the_slab_Å": {"C8–Si(s)": [1.94], "C9–Ni(s)": [2.18], "C11–Ni(s)": [2.2], "C13–Si(s)": [1.94]}, "own_bonds_Å": {"C1–C5": 1.53, "C5–C8": 1.53, "C8–C9": 1.52, "C9–C11": 1.39, "C11–C13": 1.52, "C8–C15": 1.55, "C13–C15": 1.54}, "bader_charge_e": -1.2, "bader_charges_e": {"C1": 0.02, "C5": 0.06, "C8": -0.58, "C9": -0.13, "C11": -0.12, "C13": -0.58, "C15": 0.03}, "work_function_eV": {"clean": 4.92, "with_it": 4.18}, "d_band_centre_of_the_bonded_atoms_when_clean_eV": -2.02, "largest_move_of_a_slab_atom_Å": 0.33, "wavenumbers_cm-1": "78 107 135 146 172 234 263 279 317 377 442 494 569 651 731 761 768 822 877 895 907 932 961 996 1033 1051 1069 1095 1134 1155 1188 1239 1260 1296 1309 1360 1410 1421 1428 1439 1447 2878 2883 2913 2926 2934 2978 2988 3010 3081 3108", "poses_and_their_eV_above_it_on_the_structures_mesh": [["C to 1 Ni; C to 1 Si (×3)", 0.0], ["C to 1 Si (×2); C to 1 Ni (×2)", 0.0], ["C to 1 Si (×3); C to 1 Ni", 0.02], ["C to 1 Si (×2); C to 1 Ni (×2)", 0.1], ["C to 1 Si (×3); C to 1 Ni", 0.11]], "structure_Å": "C1 0.00 0.00 3.05; H2 0.31 0.78 3.76; H3 -0.97 -0.40 3.39; H4 -0.17 0.48 2.07; C5 1.06 -1.09 2.94; H6 1.21 -1.56 3.94; H7 2.03 -0.64 2.66; C8 0.71 -2.20 1.94; C9 1.68 -3.37 1.94; H10 2.73 -3.25 2.23; C11 1.01 -4.59 1.89; H12 1.46 -5.55 2.12; C13 -0.49 -4.37 1.77; H14 -1.09 -5.09 2.34; C15 -0.63 -2.91 2.25; H16 -0.76 -2.92 3.35; H17 -1.52 -2.40 1.84; Si(s) 0.94 -1.73 0.08; Ni(s) 1.74 -4.06 -0.13; Si(s) -0.56 -4.69 -0.14"}, "run_times": ["a search for a fragment's poses with the learned potential PET-MAD (107 atoms): 1,000 s on 16 vCPUs (AMD EPYC).", "relaxations with a learned potential, and not DFT (107 atoms): 35 s on one shared H100.", "rev-vdW-DF2 relaxation of a slab, 6 runs (90 to 107 atoms): 40 to 138 s each on 16 vCPUs (AMD EPYC).", "rev-vdW-DF2 single point on a slab, with a search for lower electronic states, 4 runs (90 to 107 atoms): 25 to 480 s each on 16 vCPUs (AMD EPYC).", "r²SCAN+rVV10 single point on a slab, with a search for lower electronic states, 2 runs (90 to 107 atoms): 171 to 254 s each on 16 vCPUs (AMD EPYC).", "optB88-vdW single point on a slab, with a search for lower electronic states, 2 runs (90 to 107 atoms): 38 to 111 s each on 16 vCPUs (AMD EPYC).", "RPBE single point on a slab, with a search for lower electronic states, 2 runs (90 to 107 atoms): 40 to 72 s each on 16 vCPUs (AMD EPYC).", "rev-vdW-DF2 force constants of an adsorbate by finite differences in the DFT code, 3 runs (107 atoms): 699 to 2,562 s each on 16 vCPUs (AMD EPYC, Intel Xeon)."]}